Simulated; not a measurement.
{"formula": "SnF2", "space_group": "P4_12_12", "property": "lattice thermal conductivity", "of": {"temperature_K": 600}, "method": {"name": "the phonons' Boltzmann equation by relaxation times, with three-phonon and isotope scattering, and wave-like tunnelling between branches, on forces from r²SCAN", "program": "The DFT code and phono3py 4.13, with our own scripts for the force constants", "known_error": "In our tests near 300 K, some in PBEsol, crystals that were too anharmonic for this method or had imaginary modes came out at 0.3 to 4 times the measured value."}, "notes": ["Wavevectors q are in the reciprocal axes of the conventional cell.", "The values leave out spin–orbit coupling.", "The remaining notes are on the crystal's structure and ground state.", "A real form can lie above another if it is made at high pressure or temperature. DFT can also misrank two forms, as r²SCAN puts rutile above anatase, and hcp Co above bcc.", "The gap of a halide in r²SCAN is typically 25 to 35% too narrow, by our tests."], "caution": "Some of these results are doubtful; see the notes after them.", "values": {"conductivity_W_per_m_K": null}, "structure": {"cell": {"a": 5.056, "c": 8.594}, "sites": [["Sn", "4a", 0.0024, 0.0024, 0], ["F", "8b", 0.1349, 0.2789, 0.6569]], "relaxed_in": "r²SCAN", "starting_structure": "a calculated one from the Materials Project"}, "ground_state": {"method": "r²SCAN", "program": "dft", "energy_above_hull_meV_per_atom": 8, "magnetic_order": "none"}, "notes_on_the_results": {"notes": ["The conductivity isn't settled, since the fitted force constants give imaginary phonons, among them one of 17i cm⁻¹ at q = (0, 0, 1/3) (in the Brillouin zone of P4_12_12), with 67% of its kinetic energy on F and 33% on Sn, so the crystal may be unstable at 0 K in this method, though the error from the fit or the k-points can be as large in a soft mode.", "With the imaginary modes simply left out, phono3py gives 0.63 W/(m K) at 600 K, as a mean over directions, with principal values from 0.58 to 0.65. That is by relaxation times and tunnelling, and without four-phonon scattering. It may be far off, and counts as no value. In our test in DFT, five real crystals with modes of up to 110i cm⁻¹ came out at 0.3 to 1.9 times their measured conductivities.", "Its harmonic spectrum, by frozen waves, leaves it unsettled whether any mode is imaginary. The lowest came out at 12i cm⁻¹ at q = (0, 0, 1/3).", "The remaining notes are on the crystal's structure and ground state.", "The crystal lies 8 meV per atom above another structure of this formula, one from our own calculations in space group Pbcn."]}, "run_times": {"this_property": ["Drawing of randomly displaced supercells: 2 s on 4 vCPUs (Intel Xeon).", "r²SCAN single point, 48 runs: from 17 s (36 atoms, 6 k-points) to 31 s (48 atoms, 6 k-points) on 4 vCPUs (AMD EPYC), summing to 19 min.", "r²SCAN single point, 74 runs: from 8 s (60 atoms, 4 k-points) to 26 s (60 atoms, 2×2×2 k-mesh) on 16 vCPUs, summing to 16 min.", "r²SCAN DFPT permittivity and Born charges with their ground state (12 atoms, 75 k-points, further k-points of its own for the field's response): 12 s on 16 vCPUs (AMD EPYC).", "phono3py, harmonic phonons, after a fit of force constants to given forces (12 atoms, 847 q-points): 33 s on 16 vCPUs (AMD EPYC).", "phono3py, phonon Boltzmann transport by relaxation times with three-phonon scattering, after a fit of force constants to given forces (12 atoms, 847 q-points): 1.9 min on 16 vCPUs (AMD EPYC).", "Together these used 6.2 vCPU-hours."]}}